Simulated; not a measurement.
{"formula": "GeS2", "space_group": "Fdd2", "property": "point defect", "of": {"defect": "S on Ge's site", "site": ["Ge", "16b", 0.1243, 0.1124, 0.2664]}, "method": {"name": "r²SCAN+rVV10 supercell at one k-point, searched from several starting structures in PBEsol, corrected for its size, and set against HSE06's band edges", "program": "VASP 6.6.1, with our DFT code for the band edges and the permittivity, and pydefect 0.10.1 for the correction"}, "notes": ["Charges from +2 to −2 were calculated, in a supercell of 54 atoms whose images lie 11.8 Å apart. There, at one mean-value k-point, away from Γ, VASP relaxed 21 defect structures with PBEsol, and then, with r²SCAN+rVV10, the best at each charge that the defect held. A relaxation stops, often at its first step in the second functional, once it is predicted to gain under 4 meV more in the first or 8 meV in the second, and that gain is counted. One that runs out of steps may have up to 50 meV left. The size correction (after Kumagai and Oba) uses a static permittivity of 5.3 to 8.5 by axis. Of two sites it is on the one that is lowest at a charge of +2, by 1.32 eV in PBEsol. Its other charges were started only there, and on another site its levels may differ.", "The remaining notes are on the crystal's structure and ground state.", "The gap in r²SCAN+rVV10 is typically 20 to 30% too narrow, by our tests."], "caution": "Some of these results are doubtful; see the notes after them.", "structure": {"cell": {"a": 11.762, "b": 22.524, "c": 6.885}, "sites": [["Ge", "8a", 0, 0, 0], ["Ge", "16b", 0.1243, 0.1124, 0.2664], ["S", "16b", 0.0497, 0.4258, 0.3032], ["S", "16b", 0.0595, 0.3716, 0.8175], ["S", "16b", 0.0908, 0.2712, 0.4115]], "relaxed_in": "r²SCAN+rVV10", "starting_structure": "a calculated one from the Materials Project"}, "values": {"host_band_gap_eV": 3.53, "stable_charges": [2, 0, -1, -2], "further_charges_may_be_stable": true, "transition_levels": [{"charges": "+2/0", "above_valence_band_eV": 1.27, "below_conduction_band_eV": 2.26}, {"charges": "0/-1", "above_valence_band_eV": 2.19, "below_conduction_band_eV": 1.33}, {"charges": "-1/-2", "above_valence_band_eV": 2.48, "below_conduction_band_eV": 1.04}], "formation_energy_with_fermi_level_at_valence_band_top_eV": {"+2": -0.39, "+1": 0.91, "0": 2.14, "-1": 4.34, "-2": 6.82}, "formation_energy_with_fermi_level_in_mid_gap_eV": 2.14, "growth_for_these_energies": {"favours_the_defect": "most", "chemical_potentials_from_elements_at_0_K_eV": {"S": 0.0, "Ge": -1.18}, "in_equilibrium_with": ["elemental S"]}, "opposite_growth": {"chemical_potentials_from_elements_at_0_K_eV": {"S": -0.59, "Ge": 0.0}, "in_equilibrium_with": ["elemental Ge"], "adds_to_formation_energy_eV": 1.77}, "unpaired_electrons": {"+2": 0, "0": 0, "-1": 1, "-2": 0}, "capture_of_a_carrier": {"charge_before": -1, "captures": "hole", "zero_phonon_line_eV": 2.19, "relaxation_energy_eV": 1.0, "mean_phonon_energy_meV": null, "huang_rhys_factor": null, "classical_barrier_to_nonradiative_capture_eV": null, "emission_peak_if_radiative_eV": 1.19, "emission_width_at_300_K_eV": 0.55}}, "ground_state": {"method": "r²SCAN+rVV10", "program": "our DFT code", "energy_above_hull_meV_per_atom": 6, "magnetic_order": "none"}, "notes_on_the_results": {"notes": ["Aligned by the mean electrostatic potential, HSE06's valence-band top lies 0.46 eV below r²SCAN+rVV10's, and its conduction-band bottom 0.31 eV above r²SCAN+rVV10's, whose gap is 2.75 eV with the supercell's settings. Unless it is said below, a deep level stays put while those edges move, so its depth changes by that edge's shift.", "The level (+2/0) takes more than one electron at once, but there the charge +1 lies 0.04 eV higher, so near that a negative U isn't shown.", "At a charge of +2, it has 3 S at 2.07 to 2.12 Å, where Ge had 4 S at 2.22 Å (of which 1 S is now 3.08 Å away), and one S atom has moved 1.5 Å off its site, and two S have formed a bond of 2.07 Å. At a charge of 0, it has 3 S at 2.04 to 2.13 Å, where Ge had 4 S at 2.22 Å (of which 1 S is now 2.99 Å away), and lies 0.7 Å off the site, and one S atom has moved 1.5 Å off its site. At a charge of −1, with one unpaired electron and 87% of the atoms' spin on two S, it has 2 S at 2.08 Å, where Ge had 4 S at 2.22 Å (of which 2 S are now 2.77 to 2.88 Å away), and lies 0.5 Å off the site, and 2 S atoms have moved 0.8 to 0.9 Å off their sites. At a charge of −2, it has 2 S at 2.06 to 2.12 Å, where Ge had 4 S at 2.22 Å (of which 2 S are now 2.76 to 3.43 Å away), and lies 1.1 Å off the site, and 2 S atoms have moved 0.9 to 1.1 Å off their sites.", "At a charge of −1 the defect can capture a hole from the valence-band top, which frees 2.19 eV. The atoms then rearrange, by 22.3 amu^½ Å in mass-weighted distance, and give 1.00 eV to phonons, so the emission peaks at 1.19 eV. Of that relaxation, 0.11 eV is the correction for the cell's size, mostly for the ions' polarisation beyond it. The motion and its forces are only those within the cell. An atom moves by 1.5 Å or more, so that distance is too long if a like site lies nearer. By the forces that set off that motion, the phonons' mean energy is 21 meV, and so the Huang–Rhys factor is 48. That makes the band 0.34 eV wide at half its height in the cold, and 0.55 eV at 300 K. The two states' parabolas cross 0.35 eV up, which is the classical barrier to capture without light. Any error in HSE06's gap passes into these energies. One pair of parabolas doesn't describe so long a move, so the phonons' energy, the Huang–Rhys factor and the barrier can't be trusted. The hole is taken from its band's edge, though by this method it first traps itself in this crystal, by 0.17 eV, which would lower the zero-phonon line by as much. In our tests in GaN, this method's emission peaks were 0.15 to 0.9 eV too low.", "At a charge of −1 at least one starting structure didn't settle, or rearranged the whole cell, and is left out.", "With the Fermi level less than 0.20 eV above the valence-band top, or less than 0.12 eV below the conduction-band bottom, its energy is below zero, so it would form until it had pushed the Fermi level back.", "Only the nearest neighbours are listed, so longer bonds may be left out. HSE06 often makes so wide a gap too narrow, by a few tenths of an eV or, in the widest, by over 2 eV, so levels may lie further from one edge or both than is given, and one just inside the true gap may be missed. The edges' error also passes into the formation energies of charged states, and of those with a shallow or localised carrier.", "The remaining notes are on the crystal's structure and ground state.", "The crystal's relaxation began in space group Pc with 36 atoms in the primitive cell, and ended within 0.03 Å of the higher symmetry of space group Fdd2.", "The crystal lies 6 meV per atom above another structure of this formula, a measured one (COD 1528803) in space group I-42d."], "on_the_method": {"known_error": "This sort of defect wasn't checked systematically, but donors' levels deeper than 0.1 eV were 0.4 eV from measured ones on average, and anion vacancies' 0.6 eV; formation energies were 0.5 eV off for Schottky and Frenkel pairs, nearly all in halides, and a like calculation of neutral oxygen vacancies was 0.8 eV off."}}, "run_times": {"this_property": ["Our DFT code, r²SCAN single point, 2 runs (18 atoms): 14 s (20 k-points) and 30 s (96 k-points) on 4 vCPUs (AMD EPYC).", "Our DFT code, r²SCAN single point with band energies, 2 runs (18 atoms, 20 k-points): 13 s (bands at 37 k-points) and 17 s (bands at 55 k-points) on 16 vCPUs (AMD EPYC).", "Our DFT code, r²SCAN single point with band energies (18 atoms, 20 k-points, bands at 20 k-points): 24 s on 4 vCPUs (AMD EPYC).", "Our DFT code, HSE06 single point with band energies (18 atoms, 20 k-points, bands at 6 k-points): 32 min on 16 vCPUs (AMD EPYC).", "Our DFT code, r²SCAN single point with band energies (18 atoms, 63 k-points, bands at 4 k-points): 20 s on 4 vCPUs (AMD EPYC).", "Our DFT code, r²SCAN DFPT Γ-point phonons, permittivity and Born charges with their ground state (18 atoms, 32 k-points, further k-points of its own for the field's response): 71 s on 16 vCPUs (AMD EPYC).", "pydefect, finite-size charge corrections, 21 runs: 2 to 3 s each on 4 vCPUs, summing to 43 s.", "Its runs, timed or not, include those on the perfect crystal, and any on an element, but not those behind its hull of competing phases."]}}